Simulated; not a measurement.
{"formula": "Sr3Ga2Si4", "space_group": "C2/m", "property": "orbital make-up of the electronic states", "method": {"name": "r²SCAN, with Löwdin's projections of the states", "program": "our DFT code", "known_error": "In our tests on 61 crystals, our DFT code and VASP agreed within 0.05 eV on a centre and 1 point on a share nine times in ten, but another choice of orbitals often changes a share by 10 to 60% of itself, and typically moves a centre by 0.1 eV, or by 0.3 for an early metal's d and 0.7 for a metal's p."}, "notes": ["Our DFT code projects the states on free atoms' orbitals, made orthogonal by Löwdin's method, and our own script averages over energy, so counts and shares are approximate.", "A shell's centre is the mean energy of the middle 80% of its filled states, over all its element's atoms, and its marks are the means around their 10% and 90% points. Its count includes its share of the bonds, so a formally empty shell has one too.", "Energies are from the Fermi level, and states are counted down to −17 eV. A shell may have gaps between its marks, so its centre is a mean and needn't be a level. Weight in a distant band can pull a mark far out, and the centre too.", "Densities of states are of both spins, and are converged to about 5%, except beside narrow peaks and in dips. Those at the Fermi level are averaged over about 0.1 eV, so beside a steep edge they take in its tail.", "The rest of the states lies in shells that aren't named, such as most elements' outer s, or in no orbital, as between the atoms. Most metals' empty p shells aren't projected on, so their neighbours' counts and shares take in part of that weight.", "The empty d shell of Sr is projected on for the shares, and not for the counts.", "The d shell of Sr is wide enough to take in part of the neighbours' states, so its weight at the Fermi level can be too high."], "structure": {"cell": {"a": 12.399, "b": 4.102, "c": 8.802, "beta": 108.84}, "sites": [["Sr", "2a", 0, 0, 0], ["Sr", "4i", 0.3937, 0, 0.3175], ["Ga", "4i", 0.2984, 0, 0.6663], ["Si", "4i", 0.1133, 0, 0.3925], ["Si", "4i", 0.2831, 0, 0.9494]], "relaxed_in": "r²SCAN", "starting_structure": "a calculated one from the Alexandria database"}, "values": {"filled_shells": {"Ga 4s": {"electrons_per_atom": 1.1, "centre_eV": -7.15, "lower_mark_eV": -10.2, "upper_mark_eV": -3.1}, "Ga 4p": {"electrons_per_atom": 2.3, "centre_eV": -3.94, "lower_mark_eV": -8.7, "upper_mark_eV": -1.3}, "Si 3p": {"electrons_per_atom": 3.4, "centre_eV": -2.68, "lower_mark_eV": -6.5, "upper_mark_eV": -0.7}}, "states_at_the_fermi_level_per_eV_per_atom": 0.1, "mean_states_per_eV_per_atom_in_ranges_from_the_fermi_level": {"−1.5 to 0 eV": 0.4, "−0.3 to 0 eV": 0.2, "0 to 0.3 eV": 0.087, "0 to 1.5 eV": 0.34}, "shares_at_the_fermi_level_percent": {"Si 3p": 56, "Sr 4d": 25, "Ga 4p": 6, "Ga 4s": 4, "the rest": 10}, "states_at_the_fermi_level_per_eV_per_atom_of_its_element": {"Sr 4d": 0.078, "Ga 4s": 0.017, "Ga 4p": 0.028, "Si 3p": 0.13}}, "ground_state": {"method": "r²SCAN", "program": "our DFT code", "energy_above_hull_meV_per_atom": 76, "magnetic_order": "none"}, "notes_on_the_results": {"notes": ["Within 1.5 eV of the Fermi level the density of states, per eV and atom and averaged over about 0.1 eV, is highest (0.55) at −1.45 eV. Within 1.5 eV of the Fermi level it is lowest (0.071) at +0.10 eV."]}, "run_times": {"this_property": ["Our DFT code, r²SCAN single point with density of states, 2 runs (9 atoms, 405 k-points, 2,312-point k-mesh for the density of states): 38 to 43 s each on 16 vCPUs (AMD EPYC).", "Of these, the runs added for the analysis of the shells (methods run: r²SCAN) used 10 vCPU-minutes.", "Of these, the runs added for the analysis of the Fermi level (methods run: r²SCAN) used 11 vCPU-minutes.", "A calculation may also rest on runs that weren't added for it."]}}